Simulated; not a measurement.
{"formula": "Tm3Au3Sb4", "space_group": "I-43d", "property": "electronic permittivity and Born charges", "method": {"name": "HSE06 perturbation theory, with the ions held, on the structure from r²SCAN", "program": "our DFT code", "known_error": "In our tests of HSE06 on 19 crystals without moments, the electronic permittivity was typically 2% from the measured one, and at worst 35% too low, but no tested crystal had 4f in the core."}, "notes": ["The structure's stability wasn't tested in HSE06.", "The values leave out spin–orbit coupling.", "The remaining notes are on the crystal's structure and ground state.", "Tm is calculated as trivalent, with its 4f electrons held in the core, so their moment and levels are left out. Its PAW file is pslibrary's, regenerated with an added f projector that was set by agreement with VASP.", "Tm's empty 4f level may really lie below the conduction band, and narrow the gap.", "The ground state's values with spin–orbit coupling are our DFT code's without it, plus the changes that VASP finds in r²SCAN, since our DFT code can't add it with our PAW files that hold 4f electrons in the core."], "caution": "Some of these results are doubtful; see the notes after them.", "values": {"electronic_permittivity": null, "refractive_index": null, "principal_refractive_indices": null, "birefringence": null, "reflectance_below_the_gap": null, "electronic_polarisability_Å3_per_formula_unit": null, "electronic_permittivity_tensor": null, "born_charges_e": null}, "structure": {"cell": {"a": 9.811}, "sites": [["Tm", "12a", 0.375, 0, 0.25], ["Au", "12b", 0.875, 0, 0.25], ["Sb", "16c", 0.0885, 0.0885, 0.0885]], "relaxed_in": "r²SCAN", "starting_structure": "a calculated one from the Materials Project"}, "ground_state": {"method": "r²SCAN", "program": "our DFT code", "energy_above_hull_meV_per_atom": 0, "magnetic_order_without_4f_moments": "none"}, "notes_on_the_results": {"notes": ["The numbers that follow are only as calculated, and are too unsure to count as results. The response to a field didn't converge with the k-points of our usual mesh, and no finer one was run.", "Electronic permittivity ε∞, with the ions held: 19.32. Well below the gap and above the vibrations, the mean gives a refractive index of 4.396.", "Born charges in e, as means over directions: Tm +3.45 (principal values +2.96, +2.96 and +4.44), Au −1.13, Sb −1.74 (principal values −2.22, −1.50 and −1.50).", "Where the gap without exact exchange is narrow or closed, as it is here, HSE06's electronic permittivity can be far off.", "The remaining notes are on the crystal's structure and ground state.", "Without spin–orbit coupling, a narrow gap in r²SCAN of a compound of Sb, Te, Hg or Tl can be too wide as well as too narrow."]}, "run_times": {"this_property": ["Our DFT code, HSE06 single point (20 atoms, 3×3×3 k-mesh): 1.9 min on 16 vCPUs (Intel Xeon).", "Our DFT code, HSE06 DFPT permittivity and Born charges with their ground state (20 atoms, 3×3×3 k-mesh): 11 min on 32 vCPUs (Intel Xeon).", "Our DFT code, r²SCAN DFPT permittivity and Born charges with their ground state, 2 runs (20 atoms): 83 s (3×3×3 k-mesh) and 6.8 min (4×4×4 k-mesh, 8×8×8 k-mesh for the field's response in a reduced basis) on 16 vCPUs.", "Together these used 8.6 vCPU-hours."]}}